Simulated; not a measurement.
{"formula": "CaCr3O(PO4)3", "space_group": "P2_1/m", "property": "relaxed structure and formation energy", "method": {"name": "r²SCAN+U (U = 1 eV on Cr)", "program": "dft", "known_error": "On oxides and halides with a U in our tests, it missed measured formation enthalpies by 0.03 eV per atom and volumes by 1% on average. Its competing phases and elements may have used any of our builds. Put on one zero, their energies agreed within 0.13 meV per atom in nine of ten, but about one magnetic run in fifty ended in another state."}, "notes": ["A learned potential took the relaxation's first steps, and DFT finished it. No distortion of lower symmetry was looked for, except any that an order of spins or orbitals brings, so the crystal may be unstable against one.", "The hull is built from a list of measured and predicted phases of these elements, in the same method. Most of those were relaxed by a learned potential and then loosely by DFT, which in a few left the potential's cell as it was.", "The energies of the metals with a U, and of O₂, F₂ and Cl₂, each have a shift that is fitted to measured formation enthalpies.", "A label such as Cr1 counts that element's sites, in the structure's order.", "The formation energy is relative to fcc Ca, Cr's fitted energy, black P (measured enthalpies usually start from red P or else from white P, which lies higher) and O₂'s fitted energy.", "Our list of phases has no other structure of this formula, so none was compared.", "The relaxed crystal is itself among the listed phases, one from the Materials Project.", "In our tests on oxides, the gap in r²SCAN with a U missed measured ones by 0.5 eV on average, and was about as often too wide as too narrow.", "r²SCAN+U can choose the wrong magnetic order, or give one to a crystal that really has none."], "caution": "Some of these results are doubtful; see the notes after them.", "values": {"formation_energy_eV_per_atom": -2.618, "energy_above_hull_meV_per_atom": 21, "band_gap_eV": 1.43, "gap_is_direct": true, "least_direct_gap_eV": 1.43, "density_g_per_cm3": 3.53, "volume_Å3_per_atom": 11.68, "magnetic_order": "ferrimagnetic", "kind_of_order_is_decided_in_this_method": false, "net_moment_μB_per_formula_unit": 3.0, "dimensions_of_bonding": 3, "is_polar": false, "nearest_neighbours_Å": {"P–O": 1.51, "Cr–O": 1.88, "Ca–O": 2.41}, "neighbours": {"Ca": "7 O at 2.41 to 2.52 Å [3 more O at 3.20 to 3.29 Å]", "Cr1 and Cr2": "6 O at 1.88 to 2.09 Å [CrO₆ octahedron, uneven bonds, angles 69 to 109°]", "Cr3": "5 O at 1.89 to 1.96 Å [CrO₅ square pyramid]", "P1, P2 and P3": "4 O at 1.51 to 1.57 Å", "O1, O3 and O6": "1 P at 1.51 to 1.53 Å and 1 Cr at 1.89 to 1.94 Å (P–O–Cr 138 to 157°)", "O2": "3 Cr (1 at 1.88 and 2 at 1.98 Å)", "O4, O8, O9 and O10": "1 P at 1.53 to 1.55 Å, 1 Cr at 1.96 to 2.09 Å (P–O–Cr 96 to 138°) and 1 Ca at 2.41 to 2.52 Å", "O5 and O7": "1 P at 1.56 to 1.57 Å and 2 Cr at 1.94 to 2.08 Å"}, "shortest_distances_of_other_pairs_Å": {"Cr–Cr": 3.14, "Ca–Cr": 3.81}, "lowest_mixture_of_other_formulas": [{"formula": "CaCr2O(PO4)2", "space_group": "Pnma", "share_of_atoms": 0.7, "formation_energy_eV_per_atom": -2.711, "structure_is_from": "the Materials Project"}, {"formula": "CrPO4", "space_group": "Imma", "share_of_atoms": 0.3, "formation_energy_eV_per_atom": -2.47, "structure_is_from": "the Materials Project"}], "energy_above_that_mixture_meV_per_atom": 21}, "structure": {"cell": {"a": 7.403, "b": 6.284, "c": 10.218, "beta": 100.57}, "sites": [["Ca", "2e", 0.333, 0.25, 0.8008], ["Cr", "2a", 0, 0, 0], ["Cr", "2e", 0.3595, 0.25, 0.1991], ["Cr", "2e", 0.7713, 0.25, 0.4394], ["P", "2e", 0.2095, 0.25, 0.4829], ["P", "2e", 0.6851, 0.25, 0.1114], ["P", "2e", 0.7397, 0.25, 0.7645], ["O", "2e", 0.0125, 0.25, 0.404], ["O", "2e", 0.1201, 0.25, 0.098], ["O", "2e", 0.3439, 0.25, 0.387], ["O", "2e", 0.4878, 0.25, 0.0327], ["O", "2e", 0.6442, 0.25, 0.2556], ["O", "2e", 0.8008, 0.25, 0.6314], ["O", "2e", 0.9182, 0.25, 0.8746], ["O", "4f", 0.2097, 0.5461, 0.9069], ["O", "4f", 0.248, 0.0599, 0.5805], ["O", "4f", 0.3807, 0.5613, 0.2111]], "relaxed_in": "r²SCAN+U (U = 1 eV on Cr)", "before_relaxation": {"source": "a calculated one from the Materials Project", "space_group": "P2_1/m", "cell": {"a": 7.583, "b": 6.368, "c": 10.34, "beta": 100.25}, "sites": [["Ca", "2e", 0.3422, 0.25, 0.8046], ["Cr", "2a", 0, 0, 0], ["Cr", "2e", 0.3587, 0.25, 0.2003], ["Cr", "2e", 0.7753, 0.25, 0.4395], ["P", "2e", 0.2097, 0.25, 0.4857], ["P", "2e", 0.6865, 0.25, 0.1131], ["P", "2e", 0.7402, 0.25, 0.764], ["O", "2e", 0.0165, 0.25, 0.4075], ["O", "2e", 0.1228, 0.25, 0.0947], ["O", "2e", 0.3401, 0.25, 0.3883], ["O", "2e", 0.4921, 0.25, 0.0348], ["O", "2e", 0.6438, 0.25, 0.2566], ["O", "2e", 0.797, 0.25, 0.6305], ["O", "2e", 0.9161, 0.25, 0.8731], ["O", "4f", 0.2095, 0.5471, 0.9052], ["O", "4f", 0.2481, 0.0607, 0.583], ["O", "4f", 0.3785, 0.5621, 0.2114]]}}, "notes_on_the_results": {"notes": ["Through its 7 O, Ca shares edges with 2 P, and corners with 7 Cr and 3 P. Through its 6 O, Cr1 shares edges with 2 Cr, and corners with 2 Ca, 2 Cr (Cr–O–Cr 125°) and 4 P. Through its 6 O, Cr2 shares an edge with 1 P, and corners with 3 Ca, 3 Cr (Cr–O–Cr 124 to 125°) and 3 P. Through its 5 O, Cr3 shares corners with 2 Ca, 1 Cr (Cr–O–Cr 124°) and 5 P. Through its 4 O, P1 shares an edge with 1 Ca, and corners with 4 Cr. Through its 4 O, P2 shares an edge with 1 Cr, and corners with 3 Ca and 3 Cr. Through its 4 O, P3 shares an edge with 1 Ca, and corners with 5 Cr.", "The magnetic order is undecided, since the lowest states are too close to rank with confidence.", "The gap depends on the order: in r²SCAN+U and on the same k-points, another state, with opposed spins and no net moment, has a gap that is 0.51 eV wider.", "Occupations of the d shells' natural orbitals, out of 1 for each spin, with U = 1 eV on Cr: Cr1, majority 0.98 × 3, 0.33, 0.25 and minority 0.25, 0.20, 0.11, 0.07, 0.06; Cr2, majority 0.98 × 2, 0.97, 0.30, 0.26 and minority 0.24, 0.21, 0.11, 0.09, 0.07; Cr3, majority 0.98 × 2, 0.97, 0.29, 0.24 and minority 0.23, 0.18, 0.10, 0.09, 0.08.", "The band gap is direct, at the zone-boundary point k = (0, 0, 0.5). Both edges of the gap belong to the majority spin. The valence bands are as high at the zone-boundary point k = (0.5, 0, 0), to within 0.01 eV. Here k is in the reciprocal axes of the conventional cell."]}, "run_times": {"relaxation_and_ground_state": ["The learned potential PET-OMat, first guess at the structure, which DFT may not use (40 atoms): 13 s on 4 vCPUs (AMD EPYC).", "r²SCAN+U single point, 48 runs (spin-polarised): from 10 s (40 atoms, 18 k-points, light settings) to 96 s (80 atoms, 48 k-points) on 16 vCPUs (AMD EPYC), summing to 18 min.", "r²SCAN+U single point (40 atoms, 18 k-points, light settings): 25 s on 4 vCPUs (AMD EPYC).", "r²SCAN+U relaxation (40 atoms, 18 k-points, spin-polarised, 6 steps): 26 s on 16 vCPUs (AMD EPYC).", "r²SCAN+U single point with band energies, 3 runs (40 atoms, 96 k-points, spin-polarised): from 77 s (bands at 10 k-points) to 2.3 min (bands at 66 k-points) on 16 vCPUs (AMD EPYC), summing to 5.4 min.", "Together these used 6.5 vCPU-hours."]}}